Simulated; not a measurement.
{"formula": "Ba2Pd2Bi", "space_group": "C2/c", "property": "relaxed structure and formation energy", "method": {"name": "r²SCAN+rVV10", "program": "our DFT code"}, "notes": ["A learned potential took the relaxation's first steps, and DFT finished it. No distortion of lower symmetry was looked for, except any that an order of spins or orbitals brings, so the crystal may be unstable against one.", "The values with spin–orbit coupling rest on a further run, with no atom moved. All the others leave it out. In our tests on six compounds, our DFT code and VASP differed by 0.01 eV per atom on average in the coupling's effect on the formation energy.", "The hull is built from a list of measured and predicted phases of these elements, in the same method. Most of those were relaxed by a learned potential and then loosely by DFT, which in a few left the potential's cell as it was.", "In our tests the cohesive energies of 22 transition metals missed by 0.4 eV per atom on average, and a compound carries its elements' errors in proportion.", "Without spin–orbit coupling, which lowers free atoms of Tl, Pb, Bi and Po, the cohesive energy is too high.", "The states at the Fermi level are averaged over about 0.1 eV.", "The formation energy is relative to bcc Ba, fcc Pd (ferromagnetic in r²SCAN+rVV10, unlike the real metal; the moments lower that metal by about 10 meV per Pd atom) and rhombohedral Bi.", "Our list of phases has no other structure of this formula, so none was compared."], "values": {"formation_energy_eV_per_atom": -0.764, "energy_above_hull_meV_per_atom": 90, "cohesive_energy_eV_per_atom": 3.94, "band_gap_eV": 0.0, "states_at_fermi_level_per_eV_per_atom": 0.58, "unenhanced_sommerfeld_coefficient_mJ_per_K2_per_mol_of_atoms": 1.36, "density_g_per_cm3": 8.23, "volume_Å3_per_atom": 28.11, "magnetic_order": "none", "formation_energy_with_spin_orbit_eV_per_atom": -0.753, "band_gap_with_spin_orbit_eV": 0.0, "states_at_fermi_level_with_spin_orbit_per_eV_per_atom": 0.5, "dimensions_of_bonding": 3, "is_polar": false, "nearest_neighbours_Å": {"Pd–Pd": 2.78, "Pd–Bi": 2.89, "Ba–Pd": 3.23}, "neighbours": {"Ba": "6 Pd at 3.23 to 3.50 Å, 4 Bi at 3.64 to 3.69 Å and 5 Ba at 3.94 to 4.04 Å", "Pd": "2 Pd at 2.78 and 3.36 Å, 2 Bi at 2.89 and 3.00 Å and 6 Ba at 3.23 to 3.50 Å", "Bi": "4 Pd (2 at 2.89 and 2 at 3.00 Å) and 8 Ba at 3.64 to 3.69 Å"}, "lowest_mixture_of_other_formulas": [{"formula": "BaPd2", "space_group": "Fd-3m", "share_of_atoms": 0.5, "formation_energy_eV_per_atom": -0.657, "structure_is_from": "the Materials Project"}, {"formula": "Ba5Bi4", "space_group": "Cmce", "share_of_atoms": 0.3, "formation_energy_eV_per_atom": -1.187, "structure_is_by_analogy": true}, {"formula": "BaPdBi", "space_group": "P-6m2", "share_of_atoms": 0.2, "formation_energy_eV_per_atom": -0.845, "structure_is_by_analogy": true}], "energy_above_that_mixture_meV_per_atom": 90}, "structure": {"cell": {"a": 10.621, "b": 6.142, "c": 8.879, "beta": 103.96}, "sites": [["Ba", "8f", 0.1471, 0.1545, 0.1485], ["Pd", "8f", 0.1373, 0.3696, 0.492], ["Bi", "4e", 0, 0.6565, 0.25]], "relaxed_in": "r²SCAN+rVV10", "before_relaxation": {"source": "a calculated one from the Alexandria database", "space_group": "C2/c", "cell": {"a": 10.867, "b": 6.257, "c": 8.998, "beta": 104.12}, "sites": [["Ba", "8f", 0.1482, 0.1499, 0.1487], ["Pd", "8f", 0.1379, 0.3662, 0.4932], ["Bi", "4e", 0, 0.6467, 0.25]]}}, "notes_on_the_results": {"notes": ["No lower state came from starting with parallel or opposed spins."], "on_the_method": {"known_error": "On compounds with a large volume per atom in our tests, it missed measured formation enthalpies by 0.06 eV per atom and volumes by 1.7% on average. Its competing phases and elements may have used any of our builds. Put on one zero, their energies agreed within 0.13 meV per atom in nine of ten, but about one magnetic run in fifty ended in another state."}}, "run_times": {"relaxation_and_ground_state": ["The learned potential PET-MAD, first guess at the structure, which DFT may not use (10 atoms): 14 s on 4 vCPUs (Intel Xeon).", "Our DFT code, r²SCAN+rVV10 single point, 2 runs (10 atoms): 22 s (120 k-points, light settings) and 31 s (30 k-points, spin-polarised) on 4 vCPUs (Intel Xeon).", "Our DFT code, r²SCAN+rVV10 single point, 9 runs: from 11 s (10 atoms, 120 k-points, spin-polarised, light settings) to 24 s (20 atoms, 60 k-points, spin-polarised, light settings) on 16 vCPUs (Intel Xeon), summing to 2.5 min.", "Our DFT code, r²SCAN+rVV10 relaxation (10 atoms, 144 k-points, 5 steps): 20 s on 16 vCPUs (Intel Xeon).", "Our DFT code, r²SCAN+rVV10 single point with band energies (10 atoms, 192 k-points, bands at 232 k-points): 34 s on 16 vCPUs (Intel Xeon).", "Our DFT code, r²SCAN+rVV10 single point with density of states (10 atoms, 75 k-points, 600-point k-mesh for the density of states): 15 s on 16 vCPUs (Intel Xeon).", "Our DFT code, r²SCAN+rVV10+SOC single point with density of states (10 atoms, 75 k-points, 600-point k-mesh for the density of states): 89 s on 16 vCPUs (Intel Xeon).", "Together these used 87 vCPU-minutes."]}}